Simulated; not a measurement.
{"what": "Modifying a surface, as before an etch: added HF, on a rearranged form of amorphous Al₂O₃ with F", "coverage": "4 HF molecules in the cell, which is 3.6 per nm²", "series": "The coverage changes, through 1, 2, 4, 6 and 8 in the cell.", "method": "Plane-wave PAW DFT in our DFT code, with a smooth cutoff centred on 570 eV, a Γ-centred 2×2 mesh, a dipole correction, and Gaussian smearing of 0.02 eV, extrapolated to zero. Slabs and gases were relaxed in r²SCAN+rVV10. RPBE, rev-vdW-DF2 and HSE06 are single points on the r²SCAN+rVV10 structures and lattice, and of those only rev-vdW-DF2 has dispersion. The cell keeps the untreated lattice, so a modified layer can be strained. Energies have no zero-point, thermal or spin–orbit terms, and none is a barrier. Each slab's energy had a search for lower electronic states, spin-polarised ones included (a lighter one in HSE06). Each gas is the lowest of a few shapes, in each functional's own lowest spin, which needn't be the measured ground state.", "starting_surface": "Al₃₆F₈H₆O₅₃, over 110.9 Å². The slab was cut from a glass that the learned potential PET-MAD-S 1.6 quenched from the melt, and that r²SCAN+rVV10 relaxed to zero stress. Its lower part is held, and carries three split water molecules. That potential placed the water, and annealed the slab, and r²SCAN+rVV10 then chose among several forms. The top's F atoms took the places of the hydroxyls from four split water molecules. This is one patch of 1.1 nm² of one glass, whose sites differ from each other and from other patches'. All that, and any count in its name, describes the surface as it was first made. A further search with nothing added, on learned potentials and then in DFT, found a rearranged form, which is the start here. Its energy against the first, in eV a cell, is -1.16 in r²SCAN+rVV10, -1.45 in RPBE and -1.20 in rev-vdW-DF2. Back bonds broken: 5 Al–O and 3 Al–F. New ones: 3 Al–F and 3 Al–O. Some F has gone into the slab, down to 3.7 Å under the first form's top cation. Atoms other than H, N, O, S and halogens that lie over 1.2 Å from the first places that they best match: 1 Al (up to 1.8 Å; 1 lifted, by up to 1.6). A real surface needn't have this form.", "search": "Basin hopping with short anneals, on the learned potentials PET-MAD-XS and PET-MAD-S (1.6), which have no spin, tried 6,339 structures, with the added atoms on the surface, in its bonds and beneath it. From the lowest, 200 more were tried on another learned potential. The lowest from a search that began on the surface as it was first made was a start and a candidate too. The lowest structures at a neighbouring coverage (after a further search) were also tried here, first on a learned potential. The surface's own atoms could move, but none was added or lost. A structure didn't count if a molecule had come off (but for a hydride that hydrogen bonds hold), if two like added atoms had bonded, if one lay among the held atoms, or if it stood over 6 Å above the starting top. DFT calculated 22 of them and relaxed 15, with PET-MAD-S choosing the optimiser's steps. The lowest in this cell needn't be the real surface's form, nor one that it can reach.", "known_errors": "This surface's values haven't been checked against measurements. On elemental metals, r²SCAN+rVV10 overbound 14 measured adatoms by a mean 12% of their bonds (0.41 eV), and RPBE erred by 5%. Against nine measured enthalpies of reactions among main-group gases, the bare electronic energies were off by a mean 2% (0.16 eV) in r²SCAN+rVV10, 8% in RPBE, 5% in rev-vdW-DF2 and 2% in HSE06. Against four of tungsten's fluorides, which also lack spin–orbit coupling, r²SCAN+rVV10 overbound by a mean 7% (0.9 eV). Removal energies haven't been checked against measurements, and aren't etch rates. They can jump by several eV between coverages, with how well the hole heals. Of about 1,600 whose remaining atoms another calculation also reached, a fifth were over 10% lower with the rest in its lowest known form. RPBE's removal energies can be far below the others'. In one test each on Si, TiN and HfO₂, relaxing the slabs in RPBE at its own volume raised them by 1, 5 and 19% (up to 0.65 eV), which closed under a fifth of that difference. A second search, twice as hard and from another seed, ended over 0.05 eV a cell above or below the first in 3 of 78 plain overlayers, and in 33 of 76 rebuilt layers. Those 33 differed by a median 3% of the mean reaction energy (0.04 eV), and four by over 10%. On the same structures and one k-point, VASP differed from our DFT code by a mean 0.7% in both 173 reaction energies (0.01 eV) and 100 removal energies (0.03 eV). Lower structures can still have been missed. A rebuilt layer's shift of levels depends on the structure that its search ended in, which all the methods share. In 76 such layers a second search moved it by a mean 22% (0.24 eV) in r²SCAN+rVV10, and by up to 2 eV, with a change of sign. It moved 78 plain overlayers' shifts by a mean 4%, and seven of those by 0.05 to 0.5 eV.", "lowest_structure_in_r²SCAN+rVV10": "Back bonds broken in the cell: 7. Added atoms that lie beneath a neighbour, other than H on N, O or a halogen: 1. Atoms other than H, N, O, S and halogens that lie over 1.2 Å from the starting places that they best match: 3 Al (up to 3.4 Å). Still whole: 0 of the 4 HF. New bonds among the surface's own atoms: 4 Al–O.", "reaction_energies_eV (negative is downhill)": [{"reaction": "HF(g) → HF(surface, split or whole)", "mean_from_the_starting_surface": {"r²SCAN+rVV10": -1.48, "RPBE": -0.89, "rev-vdW-DF2": -1.26, "HSE06": -1.25}, "methods_on_its_sign": "they agree", "mean_from_2_to_4_in_the_cell": {"r²SCAN+rVV10": -1.34, "RPBE": -0.73, "rev-vdW-DF2": -1.09, "HSE06": -1.16}}], "taking_off_an_atom": {"about": "The energy to take one atom of the surface into the gas, alone or with ligands from within 5 Å. PET-MAD-S ranked up to 12 unlike atoms that have enough within that reach, mostly with only their own and the nearest others, and DFT relaxed what the easiest of those left behind. That had no further search, so each value is an upper bound on its reaction's energy in this cell. A lone atom was taken from a modified site. Bonds and moves are net changes, since a like atom can drop into the hole. Only these products were tried.", "from_this_surface": [{"leaves_as": "AlF₃(g)", "its_unpaired_electrons_in_r²SCAN+rVV10": 0, "energy_eV": {"r²SCAN+rVV10": 3.75, "RPBE": 2.28, "rev-vdW-DF2": 3.19, "HSE06": 3.11}, "methods_on_the_sign": "they agree", "bonds_cut": {"Al–O": 1, "Al–F": 3}, "its_ligands": "It had 3 of its 3 ligands already.", "atoms_tried": 7, "largest_move_of_the_rest_Å": 1.11}, {"leaves_as": "H₂O(g)", "its_unpaired_electrons_in_r²SCAN+rVV10": 0, "energy_eV": {"r²SCAN+rVV10": 1.8, "RPBE": 0.89, "rev-vdW-DF2": 1.56, "HSE06": 1.45}, "methods_on_the_sign": "they agree", "bonds_cut": {"Al–O": 2, "O–H": 1}, "its_ligands": "It had 1 of its 2 ligands, and took 1 from other atoms.", "atoms_tried": 9, "largest_move_of_the_rest_Å": 1.3}]}, "the_modified_layer": {"about": "All in r²SCAN+rVV10, as means over each group. For the surface's own atoms, two numbers are the values before and after the modification. Bonds are judged by distance. A back bond joins two of the starting surface's atoms, other than H and terminal groups, and counts as broken once it's 25% longer or another atom has gone into it. ICOHP (more negative for a stronger covalent bond, and not a bond energy) and the bond order ICOBI come from our DFT code's own, still provisional projection, and compare only between bonds of the same elements. Bader's charges are left out where their basins are in doubt. Löwdin's depend on the projection, and show only trends. The starting surface already has atoms like the added ones, so which count as added, here and in the structure, goes only by matching their places, and differs from the net change. That also counts any contact that has only slipped across our limit for a bond, with hardly a move.", "added_atoms": [{"atoms": "3 F, bonded to 1 Al", "height_over_those_Å": 0.95, "Bader_charge_e": -0.88, "Löwdin_charge_e": -0.54, "F–Al": {"length_Å": 1.677, "range_Å": [1.65, 1.7], "ICOHP_eV": -7.37, "ICOBI": 0.59}}, {"atoms": "1 F, bonded to 2 Al, with at least one of those over 0.6 Å above it", "height_over_those_Å": -0.32, "Bader_charge_e": -0.91, "Löwdin_charge_e": -0.48, "F–Al": {"length_Å": 1.866, "range_Å": [1.83, 1.9], "ICOHP_eV": -4.46, "ICOBI": 0.33}}, {"atoms": "4 H, bonded to 1 O", "height_over_those_Å": 0.6, "Bader_charge_e": 0.66, "Löwdin_charge_e": 0.43, "H–O": {"length_Å": 0.986, "range_Å": [0.97, 1.03], "ICOHP_eV": -8.94, "ICOBI": 0.72}}], "net_change_in_the_count_of_F_atoms, by_their_bonds_to_atoms_other_than_H": {"F with 1": 1, "F with 2": 3}, "lowest_and_highest_added_atom_over_the_starting_top_Å": [-2.08, 0.48], "mean_distance_to_the_nearest_like_added_atom_Å": {"H": 3.45, "F": 3.34}, "the_surface's_atoms": [{"atoms": "1 Al, bonded to 1 F of the added atoms", "rise_Å": 0.6, "Bader_charge_e": [2.6, 2.61], "change_of_Löwdin_charge_e": 0.01, "back_bonds_an_atom": {"before": 5.0, "kept": 4.0, "broken": 1.0}, "kept_back_bonds": {"to": "F, O", "length_Å": [1.841, 1.896], "ICOHP_eV": [-5.31, -4.63], "ICOBI": [0.469, 0.401]}}, {"atoms": "2 Al, bonded to 2 F of the added atoms", "rise_Å": 1.11, "Bader_charge_e": [2.59, 2.62], "change_of_Löwdin_charge_e": 0.09, "back_bonds_an_atom": {"before": 3.5, "kept": 1.0, "broken": 2.5, "new": {"O": 0.5}}, "kept_back_bonds": {"to": "F, O", "length_Å": [1.833, 1.778], "ICOHP_eV": [-5.34, -5.52], "ICOBI": [0.466, 0.458]}}, {"atoms": "4 O, bonded to 1 H of the added atoms", "rise_Å": 0.37, "Bader_charge_e": [-1.72, -1.53], "change_of_Löwdin_charge_e": 0.1, "back_bonds_an_atom": {"before": 2.8, "kept": 2.0, "broken": 0.8}, "kept_back_bonds": {"to": "Al", "length_Å": [1.786, 1.82], "ICOHP_eV": [-6.01, -5.53], "ICOBI": [0.563, 0.494]}}], "broken_back_bonds_in_the_cell": 7}, "levels_eV": {"about": "The edges are the highest filled and lowest empty levels on the mesh, from the vacuum over the top face. The whole slab's are often states of its untreated back, so the upper half's take only levels with a third or more of their weight above about the starting slab's middle, and can jump by 1 eV or more as a level crosses that share. They are a thin slab's, which may be surface states, and aren't the bulk's ionisation energy or electron affinity.", "edges": {"r²SCAN+rVV10": {"before": {"whole_slab": [-8.77, -4.01], "upper_half": [-8.82, -3.23]}, "after": {"whole_slab": [-8.38, -3.84], "upper_half": [-8.38, -2.93]}}, "HSE06": {"before": {"whole_slab": [-9.63, -3.83], "upper_half": [-9.7, -3.15]}, "after": {"whole_slab": [-9.23, -3.69], "upper_half": [-9.23, -2.89]}}}, "rise_of_the_vacuum_level_over_the_held_atoms'_potential": {"r²SCAN+rVV10": -0.13, "RPBE": -0.12, "rev-vdW-DF2": -0.15, "HSE06": -0.11}}, "other_structures": {"others_that_r²SCAN+rVV10_relaxed_to_within_0.01_to_0.2_eV_a_cell": 3, "some_with_other_sites_or_bonds (which needn't be the next lowest)": [{"r²SCAN+rVV10_energy_above_this_one_eV_a_cell": 0.13, "added_atoms": "4 H bonded to 1 O; 3 F bonded to 2 Al; 1 F bonded to 1 Al. Broken bonds of the surface's own: 5. New ones: 2."}, {"r²SCAN+rVV10_energy_above_this_one_eV_a_cell": 1.07, "added_atoms": "3 F bonded to 1 Al and 1 H; 2 H bonded to 1 O; 2 H bonded to 2 F; 1 F bonded to 3 Al. Broken bonds of the surface's own: 0."}]}, "structure": {"about": "Relaxed in r²SCAN+rVV10, in Cartesian Å, and without its 59 deepest atoms.", "cell": [[10.363, 0.0, 0.0], [-0.074, 10.699, 0.0], [0.0, 0.0, 31.0]], "added": ["F 1.41 2.07 13.87", "H 7.07 3.69 13.70", "F 7.13 5.50 13.29", "F 2.01 0.59 11.86", "H 3.33 3.64 11.76", "F 2.92 8.92 11.71", "H 5.48 9.43 11.35", "H 3.46 7.19 11.31"], "others": ["F 9.24 1.61 13.51", "O 7.06 2.89 13.14", "F 0.30 10.07 12.90", "Al 0.48 1.17 12.84", "F 4.38 3.26 12.73", "Al 8.48 2.41 12.02", "F 8.88 6.68 11.85", "Al 5.81 2.86 11.83", "Al 7.56 5.44 11.65", "Al 1.37 9.59 11.51", "F 0.59 8.01 11.41", "O 8.77 4.06 11.36", "O 10.04 1.62 11.31", "O 7.16 1.67 11.09", "O 3.61 6.26 11.04", "O 6.07 4.44 11.03", "O 6.49 6.94 10.86", "O 2.85 3.72 10.86", "O 4.80 1.75 10.71", "O 6.11 9.70 10.68", "O 0.55 5.52 10.57", "Al 9.83 6.98 10.38", "Al 5.26 5.82 10.35", "Al 2.23 5.32 10.33", "Al 6.08 0.71 10.07", "O 0.61 10.17 9.98", "O 8.69 8.55 9.90", "Al 6.97 8.30 9.90", "Al 3.46 2.38 9.85", "Al 9.65 4.37 9.79", "Al 0.52 1.30 9.77", "F 0.60 3.12 9.58", "O 8.65 5.91 9.45", "O 2.29 1.25 9.27", "F 8.28 3.21 9.03", "Al 10.00 9.16 8.93", "O 2.81 8.71 8.78", "O 0.34 7.52 8.77", "O 2.52 5.68 8.63", "O 5.24 5.79 8.62", "F 4.18 3.35 8.60", "O 7.12 0.53 8.57", "O 4.66 0.10 8.57", "Al 2.86 10.41 8.51"]}, "run_times": ["r²SCAN+rVV10 relaxation of the starting surface in our DFT code, with other functionals' single points, 2 runs (103 atoms): 857 to 1,030 s each on 16 vCPUs (Intel Xeon).", "r²SCAN+rVV10 relaxations of a gas in our DFT code, with other functionals' single points, 3 runs (2 to 4 atoms): 85 to 1,851 s each on 8 vCPUs (AMD EPYC).", "relaxations with the treatment undone, on the learned potential PET-MAD-S (1.6): 36 s on 16 vCPUs (Intel Xeon 6975P-C).", "HSE06 single points in our DFT code, from r²SCAN+rVV10's states, 2 runs (103 to 108 atoms): 417 to 2,693 s each on 32 vCPUs (Intel Xeon).", "basin hopping on the learned potentials PET-MAD-XS and PET-MAD-S (1.6), 4 runs (111 atoms): 1,666 to 2,884 s each on 16 vCPUs (AMD EPYC, Intel Xeon).", "random changes to structures, with no calculation: 6 s on 4 vCPUs (Intel Xeon).", "relaxations with a learned potential, and not DFT, 2 runs (111 atoms): 5 to 38 s each on one shared H100.", "r²SCAN+rVV10 relaxations of a coverage's candidates in our DFT code, with other functionals' single points (111 atoms): 2,116 s on 16 vCPUs (Intel Xeon).", "r²SCAN+rVV10 relaxations of the surfaces that products leave behind, in our DFT code, with other functionals' single points (108 atoms): 1,900 s on 16 vCPUs (Intel Xeon)."]}